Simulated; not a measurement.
{"formula": "Zr3C2N", "space_group": "I4/mmm", "property": "electric field gradients and quadrupole couplings", "method": {"name": "r²SCAN", "program": "dft", "known_error": "In our tests on 74 crystals, 83 quadrupole couplings of various elements lay typically 10% from the measured ones, and within 25% four times in five, though small ones can be far off."}, "caution": "Some of these results are doubtful; see the notes after them.", "values": {"sites": null}, "structure": {"cell": {"a": 3.302, "c": 14.016}, "sites": [["Zr", "2a", 0, 0, 0], ["Zr", "4e", 0, 0, 0.3332], ["C", "4e", 0, 0, 0.1651], ["N", "2b", 0, 0, 0.5]], "relaxed_in": "r²SCAN", "starting_structure": "a calculated one from the Alexandria database"}, "ground_state": {"method": "r²SCAN", "program": "dft", "energy_above_hull_meV_per_atom": 13, "magnetic_order": "none"}, "notes_on_the_results": {"notes": ["The gradients are for atoms at rest. Vzz is the tensor's principal value of largest size, in 10²¹ V/m², and η its asymmetry. C_Q is the size of eQVzz/h, for ¹⁴N, which has spin 1 and Q = +20.44 mb (Stone, IAEA, INDC(NDS)-0833, 2021). A site's number counts its element's sites in the structure's order. None is given as a value, since a gradient at N didn't settle.", "The gradient at N didn't settle, since its Vzz of about −0.20 changes by 0.09 on a coarser mesh of k-points.", "Vzz at other sites: Zr1 −9.89, Zr2 +4.81, C −0.03. Vzz at C is unsure, since it changes much with the k-points.", "At another element's site that isn't called unsure, a coarser mesh of k-points may change the gradient by up to a quarter, or by 0.04 × 10²¹ V/m² where it is small.", "The remaining notes are on the crystal's structure and ground state.", "The crystal lies 13 meV per atom above another structure of this formula, one from OQMD in space group C2/c."]}, "run_times": {"this_property": ["r²SCAN single point with electric field gradients (6 atoms, 5,400 k-points): 8 s on 16 vCPUs (AMD EPYC).", "r²SCAN single point with electric field gradients (6 atoms, 2,352 k-points): 9 s on 4 vCPUs (AMD EPYC).", "Together these used 2.7 vCPU-minutes."]}}